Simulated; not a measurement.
{"formula": "Ba2AuSi3", "space_group": "Fddd", "property": "relaxed structure and formation energy", "method": {"name": "r²SCAN", "program": "our DFT code", "known_error": "On alloys and other crystals with few anions or none in our tests, it missed measured formation enthalpies by 0.05 eV per atom and volumes by 1.5% on average. Its competing phases and elements may have used any of our builds. Put on one zero, their energies agreed within 0.13 meV per atom in nine of ten, but about one magnetic run in fifty ended in another state."}, "notes": ["A learned potential took the relaxation's first steps, and DFT finished it. No distortion of lower symmetry was looked for, except any that an order of spins or orbitals brings, so the crystal may be unstable against one.", "The values with spin–orbit coupling rest on a further run, with no atom moved. All the others leave it out. In our tests on six compounds, our DFT code and VASP differed by 0.01 eV per atom on average in the coupling's effect on the formation energy.", "The hull is built from a list of measured and predicted phases of these elements, in the same method. Most of those were relaxed by a learned potential and then loosely by DFT, which in a few left the potential's cell as it was.", "In our tests the cohesive energies of 22 transition metals missed by 0.4 eV per atom on average, and a compound carries its elements' errors in proportion.", "A label such as Ba1 counts that element's sites, in the structure's order.", "The formation energy is relative to bcc Ba, fcc Au and diamond Si."], "caution": "Some of these results are doubtful; see the notes after them.", "values": {"formation_energy_eV_per_atom": -0.659, "energy_above_hull_meV_per_atom": 0, "cohesive_energy_eV_per_atom": 4.24, "band_gap_eV": 0.0, "states_at_fermi_level_per_eV_per_atom": 0.15, "unenhanced_sommerfeld_coefficient_mJ_per_K2_per_mol_of_atoms": 0.35, "density_g_per_cm3": 5.87, "volume_Å3_per_atom": 26.21, "magnetic_order": "none", "formation_energy_with_spin_orbit_eV_per_atom": -0.669, "band_gap_with_spin_orbit_eV": 0.0, "states_at_fermi_level_with_spin_orbit_per_eV_per_atom": 0.14, "dimensions_of_bonding": 3, "is_polar": false, "nearest_neighbours_Å": {"Si–Si": 2.39, "Au–Si": 2.51, "Ba–Si": 3.42}, "neighbours": {"Ba1": "8 Si at 3.50 to 3.56 Å, 4 Au (2 at 3.51 and 2 at 3.52 Å) and 6 Ba at 4.25 Å", "Ba2": "10 Si at 3.42 to 3.58 Å, 2 Au at 3.53 Å and 6 Ba at 4.25 Å", "Au": "3 Si (1 at 2.51 and 2 at 2.52 Å) and 6 Ba (2 at 3.51, 2 at 3.52 and 2 at 3.53 Å)", "Si1": "2 Si at 2.39 Å, 1 Au at 2.51 Å and 6 Ba (2 at 3.45, 2 at 3.54 and 2 at 3.55 Å)", "Si2": "2 Si at 2.39 Å, 1 Au at 2.52 Å and 6 Ba at 3.42 to 3.58 Å"}, "lowest_mixture_of_other_formulas": [{"formula": "BaSi2", "space_group": "Pnma", "share_of_atoms": 0.5, "formation_energy_eV_per_atom": -0.456, "structure_is_from": "the Materials Project"}, {"formula": "BaAuSi", "space_group": "P2_13", "share_of_atoms": 0.5, "formation_energy_eV_per_atom": -0.698, "structure_is_from": "Alexandria"}], "energy_above_that_mixture_meV_per_atom": -81}, "structure": {"origin_choice": 2, "cell": {"a": 8.499, "b": 14.725, "c": 20.103}, "sites": [["Ba", "16g", 0.125, 0.125, 0.0005], ["Ba", "16g", 0.125, 0.125, 0.5012], ["Au", "16f", 0.125, 0.2919, 0.125], ["Si", "16f", 0.125, 0.4624, 0.125], ["Si", "32h", 0.1182, 0.2938, 0.8769]], "relaxed_in": "r²SCAN", "before_relaxation": {"source": "a calculated one from the Alexandria database", "space_group": "Fddd", "origin_choice": 2, "cell": {"a": 8.548, "b": 14.82, "c": 20.119}, "sites": [["Ba", "16g", 0.125, 0.125, 0.0006], ["Ba", "16g", 0.125, 0.125, 0.5015], ["Au", "16f", 0.125, 0.292, 0.125], ["Si", "16f", 0.125, 0.4627, 0.125], ["Si", "32h", 0.1176, 0.294, 0.8768]]}}, "notes_on_the_results": {"notes": ["The states at the Fermi level are averaged over about 0.1 eV. Its bands overlap so little that this average may be what gives it most of them, so they and the Sommerfeld coefficient are only rough.", "Learned potentials relaxed some other structures of this formula and put them higher, and DFT didn't calculate them. The nearest is in space group P-6m2, and is estimated to lie about 125 meV per atom higher.", "The relaxed crystal is itself among the listed phases, one built by analogy with a form of Ba₂AgSi₃.", "No moments survive from a start with parallel spins.", "It has no gap, as the valence and conduction bands overlap, by at least 0.14 eV.", "With spin–orbit coupling it has no gap, as the valence and conduction bands overlap by at least 0.07 eV. Without it there is none, as they overlap by at least 0.14 eV. The two overlaps come from different k-points, so a change in them needn't all be the coupling's.", "Its bands, in r²SCAN, touch or overlap only slightly, and that functional can close a real gap."]}, "run_times": {"relaxation_and_ground_state": ["The learned potential PET-MAD, first guess at the structure, which DFT may not use (24 atoms): 26 s on 4 vCPUs (AMD EPYC).", "Our DFT code, r²SCAN single point (24 atoms, 16 k-points, spin-polarised): 45 s on 4 vCPUs (Intel Xeon).", "Our DFT code, r²SCAN single point, 3 runs (24 atoms): from 10 s (75 k-points, spin-polarised, light settings) to 23 s (160 k-points) on 16 vCPUs, summing to 43 s.", "Our DFT code, r²SCAN relaxation (24 atoms, 63 k-points, 5 steps): 13 s on 16 vCPUs (AMD EPYC).", "Our DFT code, r²SCAN single point with band energies, 3 runs (24 atoms, 96 k-points): from 12 s (bands at 24 k-points) to 48 s (bands at 30 k-points) on 16 vCPUs, summing to 86 s.", "Our DFT code, r²SCAN single point with density of states (24 atoms, 45 k-points, 360-point k-mesh for the density of states): 39 s on 16 vCPUs (Intel Xeon).", "Our DFT code, r²SCAN+SOC single point with density of states (24 atoms, 45 k-points, 360-point k-mesh for the density of states): 14 min on 16 vCPUs (Intel Xeon).", "Our DFT code, r²SCAN+SOC single point with band energies (24 atoms, 45 k-points, bands at 12 k-points): 59 s on 16 vCPUs (Intel Xeon).", "Together these used 4.9 vCPU-hours."]}}